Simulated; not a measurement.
{"material": "amorphous Zn₇₂Ge₂₈ oxide", "nominal_atomic_percent": {"Ge": 12.28, "O": 56.14, "Zn": 31.58}, "how_its_cells_were_made": "The learned potential PET-MAD-S 1.6 cooled 6 melts of about 98 atoms (starting temperature 3000 to 3500 K) at 66 to 78 K/ps, with its pressure corrected to DFT's, to 45% of their starting temperature, and then to 300 K in a few ps. VASP, in r²SCAN+rVV10 without spin, then relaxed each glass's atoms and volume at 0 K. Springs kept the hot anions from pairing. So fast a quench leaves more disorder than a real glass has, and the composition may really crystallise or unmix.", "cell": "Number 3 of 6. One cell's values scatter about the glass's.", "atoms_in_the_cell": {"Ge": 12, "O": 55, "Zn": 31}, "structure": {"method": "A learned potential's quench, last relaxed in r²SCAN+rVV10 by our DFT code.", "cubic_cell_side_angstrom": 10.76, "positions_angstrom": {"Ge": [[2.27, 8.92, 2.11], [3.49, 8.06, 8.72], [2.14, 5.85, 2.14], [5.21, 9.43, 3.09], [6.77, 1.25, 7.23], [9.08, 10.56, 5.86], [9.5, 4.49, 6.2], [8.79, 9.61, 8.84], [5.17, 5.45, 9.2], [9.01, 0.92, 2.29], [0.01, 4.41, 8.81], [7.69, 4.2, 1.46]], "O": [[0.15, 3.83, 5.42], [3.97, 9.4, 1.78], [9.54, 10.0, 2.48], [2.01, 9.73, 6.7], [4.43, 6.95, 9.75], [9.85, 7.54, 0.83], [3.69, 9.76, 9.14], [8.04, 8.08, 9.19], [4.16, 7.82, 7.1], [10.35, 9.74, 9.63], [1.64, 6.83, 5.85], [4.67, 4.18, 10.31], [3.84, 5.83, 2.47], [7.8, 3.21, 0.02], [7.68, 0.17, 8.87], [3.34, 4.02, 5.22], [0.26, 3.04, 9.85], [4.74, 4.94, 7.56], [5.74, 5.86, 4.33], [1.73, 4.51, 1.07], [6.86, 7.24, 6.36], [1.38, 1.52, 3.44], [1.52, 4.37, 7.96], [1.75, 7.75, 8.94], [3.19, 1.03, 5.5], [0.84, 5.96, 3.28], [1.97, 7.4, 1.21], [5.63, 10.67, 6.93], [8.01, 4.38, 5.33], [10.25, 1.63, 1.29], [7.1, 5.85, 1.2], [8.84, 1.81, 3.79], [4.66, 8.93, 4.68], [9.37, 4.49, 1.94], [6.49, 8.37, 2.55], [9.11, 7.14, 3.94], [9.64, 6.18, 6.62], [2.61, 1.74, 0.16], [10.59, 0.34, 5.29], [7.8, 9.74, 5.01], [5.97, 2.27, 5.84], [6.97, 5.62, 9.08], [7.5, 0.78, 1.49], [9.35, 3.78, 7.85], [6.68, 3.45, 2.68], [3.52, 2.02, 8.13], [5.29, 1.16, 0.15], [1.89, 8.97, 3.79], [1.46, 10.03, 1.05], [6.49, 2.43, 8.48], [10.12, 5.77, 9.68], [9.51, 9.41, 7.19], [8.38, 1.27, 6.54], [5.6, 0.34, 3.34], [4.09, 2.85, 2.66]], "Zn": [[10.63, 2.18, 4.46], [4.81, 2.38, 9.53], [2.86, 2.44, 4.15], [5.71, 6.56, 2.43], [10.7, 3.52, 0.94], [5.14, 6.27, 6.2], [3.72, 0.03, 0.01], [2.88, 8.25, 5.58], [4.98, 0.68, 5.09], [6.13, 8.96, 6.1], [1.86, 4.96, 6.1], [8.28, 8.81, 3.33], [4.28, 3.18, 6.71], [8.11, 6.8, 7.72], [1.38, 1.18, 1.55], [7.31, 2.81, 4.47], [0.03, 6.97, 4.95], [8.27, 6.77, 10.63], [3.39, 3.43, 0.95], [4.64, 4.41, 3.69], [7.74, 3.85, 8.96], [2.0, 2.55, 9.18], [3.41, 0.16, 7.42], [9.9, 6.31, 2.34], [0.62, 7.11, 10.36], [5.68, 1.77, 2.0], [7.6, 6.27, 4.8], [0.75, 9.16, 7.98], [7.24, 1.24, 10.42], [10.33, 9.45, 0.81], [1.68, 10.66, 4.88]]}}, "density": {"method": "The volume that VASP's r²SCAN+rVV10 gave after the learned potential's quench.", "known_error": "It was 4% from the measured density (root mean square) in 45 oxide glasses and dense films.", "g_per_cm3": 5.04}, "thermal_conductivity": {"method": "Calculated by the harmonic theory of Allen and Feldman, in r²SCAN+rVV10 without spin, by our plane-wave PAW DFT code. That relaxed the cell's atoms again at its volume, to 0.003 eV/Å, and found its force constants by perturbation theory, at 500 eV and Γ. They were interpolated to 4×4×4 wavevectors, with the long-ranged forces of the Born charges. A mode's diffusivity sums its couplings to the others by the heat flux, and we gave that sum's delta function a Gaussian's standard deviation of 0.98 meV, which is four spacings of the lower half of the modes. The modes have Bose–Einstein statistics, and the structure is frozen at every temperature. Anharmonicity, the long free paths of sound waves, any electrons' heat and a film's interfaces are left out.", "known_error": "It usually reads low, and it failed its check on films. For about 55 bulk oxide glasses at room temperature, it gave a median 0.8 of the measured value, and 0.65 to 1.1 for eight in ten. About a quarter of those were measured as diffusivities, which we multiplied by our own heat capacities. For 19 oxide and nitride films the median was 0.8 too, but that range was 0.5 to 1.6, and it predicted the changes between one laboratory's films no better than assuming none. In–Zn and In–Ga–Zn oxides read 0.45 to 0.75, and no oxide of Hf or Zr could be checked. Other temperatures are nearly unchecked, and the cold values can be much lower still, as Si₃N₄'s was at 100 K.", "at_300_k_w_per_m_k": 0.673, "along_x_y_and_z_at_300_k_w_per_m_k": [0.68, 0.667, 0.671], "by_temperature_w_per_m_k": {"100 K": 0.428, "150 K": 0.532, "200 K": 0.598, "250 K": 0.642, "300 K": 0.673, "400 K": 0.711, "500 K": 0.732, "600 K": 0.745}}, "dielectric_response": {"method": "Perturbation theory in r²SCAN+rVV10 by our DFT code, on a shifted 2×2×2 mesh, with the ions' part from the harmonic modes at Γ. One soft mode can dominate that part in a cell.", "known_error": "These weren't themselves checked against measurements. In 356 oxide cells both constants were a median 2% above those of a method in VASP, whose static constant erred by about 25% against measured oxides. That one was 1.6 to 1.8 times too high for five of nine films with much La or Zr, and only 0.4 to 0.6 of the four highest measured constants, those of Nb₂O₅, SrTa₂O₆, LaLuO₃ and a bismuth borate.", "electronic_dielectric_constant": 3.63, "static_dielectric_constant": 10.1, "mean_born_charges_e": {"Ge": 3.21, "O": -1.9, "Zn": 2.12}}, "run_times": ["r²SCAN+rVV10 relaxation, perturbation theory with a field and Allen–Feldman sums in our DFT code (98 atoms): 574 s on 16 vCPUs (AMD EPYC)."]}